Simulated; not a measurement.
{"formula": "La2Co2Al", "space_group": "Cmmm", "property": "orbital make-up of the electronic states", "method": {"name": "r²SCAN, with Löwdin's projections of the states", "program": "our DFT code", "known_error": "In our tests on 61 crystals, our DFT code and VASP agreed within 0.05 eV on a centre and 1 point on a share nine times in ten, but another choice of orbitals often changes a share by 10 to 60% of itself, and typically moves a centre by 0.1 eV, or by 0.3 for an early metal's d and 0.7 for a metal's p."}, "notes": ["Our DFT code projects the states on free atoms' orbitals, made orthogonal by Löwdin's method, and our own script averages over energy, so counts and shares are approximate.", "A shell's centre is the mean energy of the middle 80% of its filled states, over all its element's atoms, and its marks are the means around their 10% and 90% points. Its count includes its share of the bonds, so a formally empty shell has one too.", "Energies are from the Fermi level, and states are counted down to −12 eV, or −17 for La 5d and Al 3p. A shell may have gaps between its marks, so its centre is a mean and needn't be a level. Weight in a distant band can pull a mark far out, and the centre too.", "Densities of states are of both spins, and are converged to about 5%, except beside narrow peaks and in dips. Those at the Fermi level are averaged over about 0.1 eV, so beside a steep edge they take in its tail.", "The rest of the states lies in shells that aren't named, such as most elements' outer s, or in no orbital, as between the atoms. Most metals' empty p shells aren't projected on, so their neighbours' counts and shares take in part of that weight.", "The d shell of La is wide enough to take in part of the neighbours' states, so its weight in the filled states and at the Fermi level can be too high.", "The f shell of La is empty in the free atom, so its count is mixed in from other states, and its weight in the filled states and at the Fermi level depends much on the projection.", "The remaining notes are on the crystal's structure and ground state.", "r²SCAN puts the magnetic metals Cr, Fe and Co too low in energy beside many of their compounds, so one that has been made can seem unstable, most of all where that element is among its competing phases.", "r²SCAN can give a metal moments that are too large, or that the real one lacks, and can choose the wrong order."], "structure": {"cell": {"a": 3.917, "b": 13.537, "c": 4.244}, "sites": [["La", "4i", 0, 0.1275, 0], ["Co", "4j", 0, 0.2918, 0.5], ["Al", "2c", 0.5, 0, 0.5]], "relaxed_in": "r²SCAN", "starting_structure": "a guess, made by putting other elements into a known structure and scaling its cell"}, "values": {"filled_shells": {"La 5d": {"electrons_per_atom": 2.4, "centre_eV": -1.98, "lower_mark_eV": -4.6, "upper_mark_eV": -0.4}, "La 4f": {"electrons_per_atom": 0.2, "centre_eV": -1.24, "lower_mark_eV": -3.1, "upper_mark_eV": -0.2}, "Co 3d": {"electrons_per_atom": 7.8, "centre_eV": -2.13, "lower_mark_eV": -3.6, "upper_mark_eV": -0.8}, "Al 3p": {"electrons_per_atom": 2.1, "centre_eV": -1.58, "lower_mark_eV": -5.2, "upper_mark_eV": -0.3}}, "states_at_the_fermi_level_per_eV_per_atom": 0.51, "mean_states_per_eV_per_atom_in_ranges_from_the_fermi_level": {"−1.5 to 0 eV": 1.1, "−0.3 to 0 eV": 0.67, "0 to 0.3 eV": 0.58, "0 to 1.5 eV": 1.0}, "shares_at_the_fermi_level_percent": {"La 5d": 33, "Co 3d": 25, "Al 3p": 21, "La 4f": 6, "the rest": 15}, "states_at_the_fermi_level_per_eV_per_atom_of_its_element": {"La 5d": 0.43, "La 4f": 0.079, "Co 3d": 0.31, "Al 3p": 0.52}}, "ground_state": {"method": "r²SCAN", "program": "our DFT code", "energy_above_hull_meV_per_atom": 119, "magnetic_order": "antiferromagnetic"}, "notes_on_the_results": {"notes": ["Within 1.5 eV of the Fermi level the density of states, per eV and atom and averaged over about 0.1 eV, is highest (1.75) at the lower end of that range. Within 1.5 eV of the Fermi level it is lowest (0.51) at +0.05 eV."]}, "run_times": {"this_property": ["Our DFT code, r²SCAN single point with density of states (10 atoms, 500 k-points, 2,592-point k-mesh for the density of states, spin-polarised): 56 s on 16 vCPUs (AMD EPYC)."]}}